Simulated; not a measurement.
{"material": "amorphous SiO₂/largely crystalline HfO₂ with an oxide layer of Tb", "family": "dipole layers between amorphous silica and largely crystalline hafnia", "design": {"dopant": "Tb", "codopant": null, "share": 50}, "added_cations_1e14_per_cm2": {"Tb": 7.26}, "method": "Learned potentials made this structure. NEP89 quenched the two films, and PET-MAD relaxed them, and then, with every mass set to 25 u, melted the middle of the stack at 5000 K, held it at 3200 K for 4.5 ps, cooled it to 1400 K in 9 ps and then to 100 K, and relaxed it. r²SCAN in our DFT code at 500 eV (PAW, Γ point, dipole correction) then relaxed it for up to 12 steps, towards 0.12 eV/Å. Atoms tagged 0 stayed where the potentials put them, and those tagged 2 moved as one body. The undoped stacks' and crystalline oxides' values were calculated beforehand in our DFT code, with the same PAW files. A threshold shift is the vacuum step of a blank, which is the same stack with a layer of HfO₂, less this stack's. The learned potential is poor for open 4f shells, so it melted Y in place of Tb, and only the DFT relaxation tells the two apart. There Tb is trivalent, with its 4f electrons held in the core, so their levels are left out of the gap.", "check_against_measurements": "This method missed its check: for six elements, differences between mean shifts were 0.32 V off, where 0.25 was allowed and predicting no change gives 0.44. That supports a large change's direction, and not its size. The other quantities are unchecked. No measured shift was compared for Tb.", "limits": "There is no silicon channel, gate metal or fixed charge, and the layer was put at the interface by hand. The potentials have no explicit long-range electrostatics. PET-MAD's energies favour large dipoles more than r²SCAN's do, so it probably exaggerates differences between layers. The slab's free faces can set its gap. The melt's height is fixed by an assumed volume for each oxide, which the added thickness mostly repeats.", "note": "This is one small glass. Its step scatters from glass to glass by 0.6 to 1.2 V, depending on the layer, so only the mean of many is a prediction. A state's shares are as our DFT code divides it among the atoms, and another division would give other shares.", "caution": "Some of these results are doubtful; see the notes after them.", "zero_of_the_shifts": "The blank only adds HfO₂ to HfO₂, which should shift nothing, yet its vacuum step lies 0.26 ± 0.05 V from that of the stack with no layer, for an unknown cause. So the zero of these shifts is unsure by about that much, and those from the blank were mostly more negative than the measured ones.", "threshold_shift_of_all_cells_V": {"mean": -0.387, "standard_error": 0.08, "cells": 128, "mean_from_the_stack_with_no_layer": -0.123}, "r2SCAN": {"vacuum_step_hafnia_less_silica_eV": -1.756, "slab_gap_eV": 3.867, "highest_filled_state_shares": {"O": 0.96, "Si": 0.04, "Hf": 0.0, "Tb": 0.01}, "lowest_empty_state_shares": {"O": 0.39, "Si": 0.0, "Hf": 0.61, "Tb": 0.0}, "threshold_shift_V": 0.172, "largest_force_left_eV_per_angstrom": 0.092, "dopants": {"Tb": {"effective_coordination_number": 5.44, "oxygen_bond_angstrom": 2.291, "share_of_its_oxygens_on_Si": 0.3, "share_of_its_oxygens_on_Hf": 0.7}}, "Si_O_Si_bridges": 44, "oxygens_on_one_Si": 8, "O_O_bonds": 0}, "structure_from_the_learned_potentials": {"cell_angstrom": [10.5, 10.5, 29.0], "elements": "O O Si O O O O Si O O O Si O O O Si O Si Si O O O O O O O Si O Si Si O O O Si O O Si O Si O Si O O O O Si O O Si O Si O O O O Si O O Si O O Si Si O O Si Si O Si Si O O O Hf O Hf O Hf Hf Hf Hf Hf O O O O O Hf O O O O O O O Hf O Hf O Hf O Hf O O Hf O Hf O Hf O O O Hf O O O O Hf O O O O O Hf O Hf Hf O O O Hf O Hf O O O O Hf O Hf O O O O O O O Tb Tb O O Tb O O Tb Tb O O Tb O O O Tb Tb", "tags": "01110110011110011111010011011001010100000110011000001100011110110000110111122212122222121112121122212221112212111122212212121121121111112222212111111111111111111111", "positions_angstrom": [[8.967, 6.445, 8.098], [9.926, 10.109, 12.84], [1.174, 3.42, 11.998], [5.0, 6.61, 9.776], [9.405, 0.626, 7.984], [7.404, 4.962, 16.063], [9.155, 4.866, 10.173], [9.169, 3.607, 6.229], [5.308, 5.463, 5.27], [5.442, 2.533, 13.19], [8.584, 6.246, 12.369], [7.59, 7.402, 11.778], [6.078, 7.005, 12.082], [7.286, 8.563, 7.861], [1.901, 3.538, 7.511], [0.799, 0.396, 13.039], [8.633, 0.108, 10.556], [2.013, 4.324, 8.957], [9.733, 10.37, 9.384], [2.802, 9.549, 9.646], [4.008, 9.13, 7.35], [3.598, 4.689, 9.046], [6.119, 5.39, 7.703], [0.86, 5.498, 8.771], [5.127, 10.458, 11.393], [7.571, 0.851, 12.937], [3.455, 10.267, 8.346], [5.098, 4.635, 11.696], [2.095, 0.096, 10.662], [6.698, 5.622, 6.151], [3.082, 10.198, 5.188], [0.642, 0.383, 9.991], [2.336, 0.606, 7.522], [8.474, 10.328, 12.163], [7.866, 4.524, 5.804], [0.654, 1.901, 12.408], [9.377, 0.523, 6.357], [7.292, 7.122, 5.795], [1.704, 3.716, 5.908], [3.676, 7.601, 5.055], [1.979, 0.696, 5.927], [3.06, 1.414, 10.77], [7.749, 8.86, 12.444], [3.804, 6.419, 7.235], [4.608, 0.813, 8.869], [3.768, 7.115, 13.645], [5.688, 2.427, 10.569], [8.884, 2.026, 5.904], [8.414, 7.812, 8.772], [9.402, 3.874, 7.814], [4.685, 5.792, 8.426], [0.396, 0.261, 5.779], [1.573, 3.662, 10.423], [2.223, 3.723, 13.195], [2.661, 4.949, 5.345], [9.754, 5.168, 8.719], [0.123, 4.007, 5.546], [7.593, 3.797, 11.99], [6.037, 3.299, 11.89], [3.526, 6.704, 12.067], [7.777, 7.472, 10.192], [7.172, 8.71, 6.228], [8.884, 4.752, 11.751], [4.28, 8.64, 13.808], [8.358, 9.813, 5.858], [4.127, 9.036, 5.734], [3.829, 6.07, 5.652], [2.122, 2.226, 5.351], [4.889, 6.201, 11.348], [4.688, 1.156, 10.45], [5.762, 9.239, 5.562], [9.703, 8.784, 9.01], [8.837, 7.324, 18.438], [5.35, 0.835, 16.698], [0.318, 4.507, 20.274], [3.819, 9.482, 22.41], [0.318, 5.601, 23.89], [2.066, 1.645, 23.514], [1.977, 6.242, 16.389], [7.315, 4.238, 22.42], [5.455, 5.72, 19.803], [2.068, 6.898, 23.518], [9.057, 5.648, 21.939], [7.319, 8.046, 23.945], [9.055, 0.397, 21.927], [0.317, 8.043, 23.941], [5.489, 9.794, 18.2], [0.317, 4.235, 22.416], [3.903, 9.879, 20.24], [7.068, 0.016, 16.373], [7.291, 9.704, 20.243], [5.57, 8.367, 22.13], [4.269, 0.337, 15.187], [2.066, 5.647, 21.935], [0.252, 9.721, 20.237], [0.355, 3.291, 18.418], [7.315, 2.793, 23.943], [7.317, 9.484, 22.411], [9.064, 3.121, 22.127], [9.179, 5.839, 19.825], [9.066, 8.368, 22.126], [0.316, 9.483, 22.412], [7.312, 0.351, 23.885], [0.362, 7.035, 19.996], [0.342, 8.438, 18.478], [5.864, 7.287, 18.492], [9.063, 1.647, 23.513], [5.565, 3.121, 22.129], [3.855, 8.418, 18.599], [5.568, 5.65, 21.937], [4.633, 1.698, 18.563], [2.101, 9.664, 18.09], [7.39, 8.888, 17.669], [7.434, 7.723, 16.133], [3.818, 0.348, 23.884], [2.069, 3.118, 22.124], [0.317, 2.791, 23.936], [9.0, 0.446, 19.778], [5.564, 0.398, 21.925], [3.818, 8.042, 23.941], [7.334, 4.947, 20.252], [2.067, 8.368, 22.126], [3.832, 7.019, 20.093], [5.569, 6.897, 23.523], [2.15, 2.36, 18.496], [3.677, 3.461, 17.68], [5.565, 1.644, 23.514], [0.412, 7.696, 16.557], [3.769, 4.462, 20.204], [0.309, 0.35, 23.883], [5.702, 0.526, 19.835], [10.016, 2.575, 16.793], [2.1, 5.836, 19.853], [2.152, 7.19, 18.307], [3.719, 5.14, 16.388], [9.224, 4.694, 18.179], [7.314, 5.601, 23.901], [9.066, 6.898, 23.522], [3.814, 2.79, 23.943], [3.817, 4.234, 22.417], [2.064, 0.395, 21.931], [10.405, 1.824, 19.692], [3.817, 5.6, 23.892], [7.373, 1.618, 19.191], [9.214, 9.826, 18.118], [1.885, 4.756, 18.103], [5.523, 4.55, 18.19], [2.703, 9.341, 15.291], [5.666, 10.463, 13.39], [1.91, 10.053, 12.183], [0.538, 5.059, 15.708], [1.994, 0.64, 19.702], [10.28, 4.23, 12.402], [4.773, 5.981, 14.249], [4.123, 3.791, 14.402], [7.368, 3.434, 17.515], [5.483, 2.78, 16.309], [1.242, 0.521, 14.574], [5.66, 6.313, 16.318], [3.913, 8.009, 16.622], [2.371, 7.133, 14.528], [2.785, 2.822, 15.941], [9.139, 6.206, 16.336], [0.839, 2.847, 15.092]]}, "structure_after_r2SCAN": {"cell_angstrom": [10.5, 10.5, 29.0], "elements": "O O Si O O O O Si O O O Si O O O Si O Si Si O O O O O O O Si O Si Si O O O Si O O Si O Si O Si O O O O Si O O Si O Si O O O O Si O O Si O O Si Si O O Si Si O Si Si O O O Hf O Hf O Hf Hf Hf Hf Hf O O O O O Hf O O O O O O O Hf O Hf O Hf O Hf O O Hf O Hf O Hf O O O Hf O O O O Hf O O O O O Hf O Hf Hf O O O Hf O Hf O O O O Hf O Hf O O O O O O O Tb Tb O O Tb O O Tb Tb O O Tb O O O Tb Tb", "tags": "01110110011110011111010011011001010100000110011000001100011110110000110111122212122222121112121122212221112212111122212212121121121111112222212111111111111111111111", "positions_angstrom": [[8.967, 6.445, 8.098], [9.892, 10.189, 12.758], [1.031, 3.537, 11.906], [4.988, 6.663, 9.739], [9.405, 0.626, 7.984], [7.11, 5.587, 15.826], [9.156, 4.908, 10.184], [9.169, 3.607, 6.229], [5.308, 5.463, 5.27], [5.365, 2.726, 13.175], [8.534, 6.376, 12.371], [7.534, 7.52, 11.761], [6.025, 7.12, 12.06], [7.286, 8.563, 7.861], [1.901, 3.538, 7.511], [0.623, 0.682, 12.936], [8.59, 0.148, 10.492], [2.018, 4.349, 8.93], [9.728, 10.363, 9.371], [2.83, 9.593, 9.7], [4.008, 9.13, 7.35], [3.603, 4.694, 9.043], [6.119, 5.39, 7.703], [0.86, 5.498, 8.771], [5.183, 10.673, 11.44], [7.624, 1.028, 12.87], [3.455, 10.267, 8.346], [4.903, 4.806, 11.759], [2.096, 0.159, 10.69], [6.698, 5.622, 6.151], [3.082, 10.198, 5.188], [0.639, 0.329, 9.998], [2.336, 0.606, 7.522], [8.431, 10.424, 12.099], [7.866, 4.524, 5.804], [0.46, 2.021, 12.059], [9.377, 0.523, 6.357], [7.292, 7.122, 5.795], [1.704, 3.716, 5.908], [3.676, 7.601, 5.055], [1.979, 0.696, 5.927], [3.036, 1.493, 10.725], [7.71, 8.972, 12.421], [3.804, 6.419, 7.235], [4.608, 0.813, 8.869], [3.602, 7.48, 13.484], [5.564, 2.63, 10.516], [8.884, 2.026, 5.904], [8.414, 7.812, 8.772], [9.402, 3.874, 7.814], [4.685, 5.792, 8.426], [0.396, 0.261, 5.779], [1.534, 3.741, 10.385], [2.042, 3.839, 13.123], [2.661, 4.949, 5.345], [9.754, 5.168, 8.719], [0.123, 4.007, 5.546], [7.444, 4.004, 11.936], [5.899, 3.484, 11.85], [3.436, 7.016, 11.914], [7.743, 7.506, 10.181], [7.172, 8.71, 6.228], [8.788, 4.884, 11.742], [4.207, 8.965, 13.696], [8.358, 9.813, 5.858], [4.127, 9.036, 5.734], [3.829, 6.07, 5.652], [2.122, 2.226, 5.351], [4.807, 6.376, 11.324], [4.668, 1.268, 10.424], [5.762, 9.239, 5.562], [9.704, 8.774, 9.018], [8.483, 8.027, 18.217], [4.932, 1.466, 16.52], [-0.056, 5.259, 20.11], [3.456, 10.277, 22.246], [-0.046, 6.396, 23.726], [1.703, 2.441, 23.35], [1.656, 6.85, 16.215], [6.951, 5.033, 22.256], [5.124, 6.411, 19.61], [1.704, 7.693, 23.354], [8.694, 6.444, 21.775], [6.956, 8.841, 23.781], [8.692, 1.193, 21.763], [-0.046, 8.839, 23.777], [5.149, 10.475, 18.035], [-0.047, 5.03, 22.252], [3.553, 10.593, 20.081], [6.615, 0.617, 16.076], [6.932, 10.442, 20.107], [5.206, 9.163, 21.966], [3.965, 0.887, 14.966], [1.703, 6.442, 21.771], [-0.127, 10.451, 20.049], [-0.038, 4.019, 18.29], [6.951, 3.588, 23.779], [6.953, 10.279, 22.247], [8.7, 3.917, 21.963], [8.814, 6.578, 19.644], [8.703, 9.163, 21.963], [-0.048, 10.278, 22.248], [6.948, 1.146, 23.721], [0.003, 7.774, 19.786], [-0.001, 9.144, 18.253], [5.564, 7.972, 18.323], [8.699, 2.442, 23.349], [5.202, 3.916, 21.965], [3.487, 9.114, 18.419], [5.205, 6.445, 21.773], [4.225, 2.365, 18.396], [1.754, 10.339, 17.956], [7.023, 9.524, 17.457], [7.074, 8.368, 15.927], [3.455, 1.143, 23.72], [1.705, 3.914, 21.96], [-0.046, 3.586, 23.772], [8.634, 1.134, 19.588], [5.201, 1.194, 21.761], [3.454, 8.838, 23.777], [6.986, 5.698, 20.118], [1.704, 9.164, 21.962], [3.491, 7.729, 19.902], [5.205, 7.692, 23.359], [1.746, 3.104, 18.392], [3.312, 4.144, 17.589], [5.201, 2.439, 23.35], [0.119, 8.344, 16.346], [3.413, 5.187, 20.02], [-0.055, 1.146, 23.719], [5.339, 1.232, 19.662], [9.57, 3.251, 16.684], [1.742, 6.566, 19.677], [1.81, 7.876, 18.122], [3.362, 5.733, 16.256], [8.86, 5.421, 18.007], [6.95, 6.396, 23.737], [8.702, 7.694, 23.359], [3.45, 3.586, 23.779], [3.454, 5.03, 22.254], [1.701, 1.191, 21.767], [9.989, 2.558, 19.538], [3.453, 6.396, 23.728], [6.998, 2.291, 18.966], [8.828, 10.516, 17.914], [1.508, 5.461, 17.953], [5.234, 5.213, 18.009], [2.477, 9.818, 14.918], [5.684, 10.785, 13.482], [1.876, 10.297, 12.293], [0.24, 5.635, 15.551], [1.637, 1.343, 19.539], [10.149, 4.324, 12.457], [4.531, 6.317, 14.132], [3.963, 4.12, 14.271], [7.149, 3.991, 17.227], [5.224, 3.383, 16.118], [0.946, 1.036, 14.464], [5.333, 6.865, 16.179], [3.578, 8.627, 16.46], [2.167, 7.57, 14.298], [2.506, 3.348, 15.882], [8.821, 6.863, 16.117], [0.539, 3.377, 14.998]]}, "notes_on_the_results": {"known_limit": "Where our DFT code holds a lanthanide's 4f shell in the core, it uses pslibrary's PAW files with an added f projector. That projector was set by agreement with VASP, so a repeat in VASP isn't wholly independent. "}, "run_times": ["melt and quench of 2 cells with the learned potential PET-MAD, 64 runs (164 atoms): 2,140 to 5,360 s each on 4 vCPUs (AMD EPYC, Intel Xeon).", "r²SCAN relaxation in our DFT code, 128 runs (164 atoms): 125 to 1,209 s each on 16 vCPUs (AMD EPYC, Intel Xeon).", "HSE06 single point in our DFT code, 4 runs (164 atoms): 485 to 1,834 s each on 16 vCPUs (AMD EPYC, Intel Xeon)."]}